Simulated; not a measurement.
{"formula": "Pd2HfAl", "space_group": "Fm-3m", "property": "cell", "units": {"volume": "Å³ per atom", "a": "Å"}, "notes": ["A calculated cell leaves out zero-point and thermal expansion, unless its method names them.", "The starting structure is a calculated one from the Materials Project, with 4 atoms in the primitive cell.", "A method without structure_from relaxed the crystal itself. Its time sums all of its runs on this crystal, with any search of magnetic orders. A method with structure_from starts from that ground state, whose runs its time leaves out, and so does one with relaxed_again_from, which then relaxes the crystal by its own method. Runs on elements and free atoms, which many crystals share, are mostly left out too. Machines differ, so like runs' times can differ severalfold. K-points are counted before symmetry."], "calculated": {"learned potentials": [{"method": "MACE-MPA-0 (a learned potential that was trained on PBE), at its own relaxed structure and not DFT's", "program": "UPET 0.3.1; MACE 0.3.16; ASE 3.30", "calculation": "a look by learned potentials", "values": {"volume": 16.57}, "vCPU_hours": 0.69, "longest_run": "The learned potentials MACE-MPA-0, PET-MAD, PET-OMat and PET-OMATPES, relaxation in each (40 atoms): 52 s on 4 vCPUs (AMD EPYC)", "time_is_shared_with": ["PET-MAD", "PET-OMATPES", "PET-OMat"]}, {"method": "PET-MAD (a learned potential that was trained on r²SCAN), at its own relaxed structure and not DFT's", "program": "UPET 0.3.1; MACE 0.3.16; ASE 3.30", "calculation": "a look by learned potentials", "values": {"volume": 16.24}, "vCPU_hours": 0.69, "longest_run": "The learned potentials MACE-MPA-0, PET-MAD, PET-OMat and PET-OMATPES, relaxation in each (40 atoms): 52 s on 4 vCPUs (AMD EPYC)", "time_is_shared_with": ["PET-OMATPES", "PET-OMat", "MACE-MPA-0"]}, {"method": "PET-OMat (a learned potential that was trained on PBE), at its own relaxed structure and not DFT's", "program": "UPET 0.3.1; MACE 0.3.16; ASE 3.30", "calculation": "a look by learned potentials", "values": {"volume": 16.55}, "vCPU_hours": 0.69, "longest_run": "The learned potentials MACE-MPA-0, PET-MAD, PET-OMat and PET-OMATPES, relaxation in each (40 atoms): 52 s on 4 vCPUs (AMD EPYC)", "time_is_shared_with": ["PET-MAD", "PET-OMATPES", "MACE-MPA-0"]}, {"method": "PET-OMATPES (a learned potential that was trained on r²SCAN), at its own relaxed structure and not DFT's", "program": "UPET 0.3.1; MACE 0.3.16; ASE 3.30", "calculation": "a look by learned potentials", "values": {"volume": 16.24}, "vCPU_hours": 0.69, "longest_run": "The learned potentials MACE-MPA-0, PET-MAD, PET-OMat and PET-OMATPES, relaxation in each (40 atoms): 52 s on 4 vCPUs (AMD EPYC)", "time_is_shared_with": ["PET-MAD", "PET-OMat", "MACE-MPA-0"]}], "the local density approximation": [{"method": "LDA", "program": "our DFT code", "values": {"volume": 15.63, "a": 6.3}, "vCPU_hours": 0.084, "longest_run": "Our DFT code, LDA relaxation (4 atoms, 15×15×15 k-mesh, 4 steps): 10 s on 4 vCPUs (Intel Xeon)"}], "GGAs": [{"method": "AM05", "program": "VASP 6.6.1", "values": {"volume": 15.97, "a": 6.346}}, {"method": "BLYP", "program": "our DFT code", "values": {"volume": 17.32, "a": 6.52}, "vCPU_hours": 0.069, "longest_run": "Our DFT code, BLYP relaxation (4 atoms, 15×15×15 k-mesh, 4 steps): 11 s on 4 vCPUs (Intel Xeon)"}, {"method": "PBE", "program": "VASP 6.6.1", "values": {"volume": 16.6, "a": 6.428}}, {"method": "PBE", "program": "our DFT code", "values": {"volume": 16.64, "a": 6.433}, "vCPU_hours": 0.066, "longest_run": "Our DFT code, PBE relaxation (4 atoms, 15×15×15 k-mesh, 4 steps): 11 s on 4 vCPUs (Intel Xeon)"}, {"method": "PBEsol", "program": "our DFT code", "values": {"volume": 16.04, "a": 6.355}, "vCPU_hours": 0.043, "longest_run": "Our DFT code, PBEsol relaxation (4 atoms, 15×15×15 k-mesh, 4 steps): 10 s on 4 vCPUs (Intel Xeon)"}, {"method": "PBEsol", "program": "VASP 6.6.1", "values": {"volume": 16.01, "a": 6.351}}, {"method": "revPBE", "program": "our DFT code", "values": {"volume": 16.9, "a": 6.466}, "vCPU_hours": 0.076, "longest_run": "Our DFT code, revPBE relaxation (4 atoms, 15×15×15 k-mesh, 4 steps): 11 s on 4 vCPUs (Intel Xeon)"}, {"method": "RPBE", "program": "our DFT code", "values": {"volume": 17.0, "a": 6.479}, "vCPU_hours": 0.068, "longest_run": "Our DFT code, RPBE relaxation (4 atoms, 15×15×15 k-mesh, 4 steps): 10 s on 4 vCPUs (Intel Xeon)"}], "GGAs with dispersion forces": [{"method": "BEEF-vdW", "program": "VASP 6.6.1", "values": {"volume": 16.77, "a": 6.45}}, {"method": "optB86b-vdW", "program": "VASP 6.6.1", "values": {"volume": 16.27, "a": 6.384}}, {"method": "optB88-vdW", "program": "VASP 6.6.1", "values": {"volume": 16.51, "a": 6.417}}, {"method": "PBE+D3", "program": "our DFT code", "values": {"volume": 16.09, "a": 6.361}, "vCPU_hours": 0.043, "longest_run": "Our DFT code, PBE+D3 relaxation (4 atoms, 15×15×15 k-mesh, 4 steps): 11 s on 4 vCPUs (Intel Xeon)"}, {"method": "rev-vdW-DF2", "program": "VASP 6.6.1", "values": {"volume": 16.3, "a": 6.39}}, {"method": "revPBE+D3", "program": "our DFT code", "values": {"volume": 15.85, "a": 6.33}, "vCPU_hours": 0.046, "longest_run": "Our DFT code, revPBE+D3 relaxation (4 atoms, 15×15×15 k-mesh, 4 steps): 10 s on 4 vCPUs (Intel Xeon)"}, {"method": "rVV10", "program": "VASP 6.6.1", "values": {"volume": 16.87, "a": 6.463}}, {"method": "vdW-DF-cx", "program": "VASP 6.6.1", "values": {"volume": 16.09, "a": 6.361}}, {"method": "vdW-DF2", "program": "VASP 6.6.1", "values": {"volume": 17.69, "a": 6.566}}, {"method": "vdW-DF3-opt2", "program": "VASP 6.6.1", "values": {"volume": 16.25, "a": 6.383}}], "meta-GGAs": [{"method": "LAK", "program": "VASP 6.6.1", "values": {"volume": 16.9, "a": 6.466}}, {"method": "MS2", "program": "VASP 6.6.1", "values": {"volume": 16.03, "a": 6.353}}, {"method": "OFR2", "program": "VASP 6.6.1", "values": {"volume": 16.03, "a": 6.353}}, {"method": "revTPSS", "program": "VASP 6.6.1", "values": {"volume": 16.05, "a": 6.356}}, {"method": "r²SCAN", "program": "our DFT code", "values": {"volume": 16.28, "a": 6.386}, "vCPU_hours": 0.074, "longest_run": "Our DFT code, r²SCAN relaxation (4 atoms, 15×15×15 k-mesh, 4 steps): 9 s on 4 vCPUs (AMD EPYC)"}, {"method": "r²SCAN", "program": "VASP 6.6.1", "values": {"volume": 16.22, "a": 6.379}}, {"method": "r²SCAN", "program": "ABINIT 10.8.3", "values": {"volume": 16.3, "a": 6.39}}, {"method": "r²SCAN+D3", "program": "our DFT code", "values": {"volume": 16.04, "a": 6.354}, "vCPU_hours": 0.05, "longest_run": "Our DFT code, r²SCAN+D3 relaxation (4 atoms, 15×15×15 k-mesh, 4 steps): 11 s on 4 vCPUs (Intel Xeon)"}, {"method": "r²SCAN+D4", "program": "our DFT code", "values": {"volume": 16.17, "a": 6.372}, "vCPU_hours": 0.083, "longest_run": "Our DFT code, r²SCAN+D4 relaxation (4 atoms, 15×15×15 k-mesh, 4 steps): 12 s on 4 vCPUs (Intel Xeon)"}, {"method": "r²SCAN+rVV10", "program": "our DFT code", "values": {"volume": 16.12, "a": 6.366}, "vCPU_hours": 0.069, "longest_run": "Our DFT code, r²SCAN+rVV10 single point with band energies (4 atoms, 9×9×9 k-mesh, bands at 132 k-points): 8 s on 4 vCPUs (Intel Xeon)"}, {"method": "r²SCAN-L", "program": "VASP 6.6.1", "values": {"volume": 16.45, "a": 6.408}}, {"method": "SCAN", "program": "VASP 6.6.1", "values": {"volume": 15.94, "a": 6.341}}], "hybrid functionals": [{"method": "B3LYP", "program": "our DFT code", "values": {"volume": 16.89, "a": 6.466}, "vCPU_hours": 1.2, "longest_run": "Our DFT code, B3LYP relaxation (4 atoms, 7×7×7 k-mesh, 5 steps): 94 s on 16 vCPUs (Intel Xeon)"}, {"method": "HSE06", "program": "our DFT code", "values": {"volume": 16.33, "a": 6.393}, "vCPU_hours": 1.4, "longest_run": "Our DFT code, HSE06 relaxation (4 atoms, 7×7×7 k-mesh, 4 steps): 2.2 min on 16 vCPUs (AMD EPYC)"}, {"method": "HSE06", "program": "VASP 6.6.1", "values": {"volume": 16.27, "a": 6.386}}, {"method": "HSE06+D3", "program": "our DFT code", "values": {"volume": 15.63, "a": 6.3}, "vCPU_hours": 0.84, "longest_run": "Our DFT code, HSE06+D3 single point (4 atoms, 7×7×7 k-mesh, spin-polarised): 59 s on 16 vCPUs (Intel Xeon)"}, {"method": "HSEsol", "program": "our DFT code", "values": {"volume": 15.95, "a": 6.343}, "vCPU_hours": 1.1, "longest_run": "Our DFT code, HSEsol relaxation (4 atoms, 7×7×7 k-mesh, 5 steps): 82 s on 16 vCPUs (AMD EPYC)"}, {"method": "PBE0", "program": "our DFT code", "values": {"volume": 16.34, "a": 6.394}, "vCPU_hours": 1.9, "longest_run": "Our DFT code, PBE0 single point (4 atoms, 7×7×7 k-mesh, spin-polarised): 2.5 min on 16 vCPUs (Intel Xeon)"}, {"method": "r²SCAN0", "program": "our DFT code", "values": {"volume": 16.14, "a": 6.368}, "vCPU_hours": 1.8, "longest_run": "Our DFT code, r²SCAN0 single point (4 atoms, 7×7×7 k-mesh, spin-polarised): 2.6 min on 16 vCPUs (AMD EPYC)"}, {"method": "r²SCANh", "program": "our DFT code", "values": {"volume": 16.21, "a": 6.378}, "vCPU_hours": 0.8, "longest_run": "Our DFT code, r²SCANh relaxation (4 atoms, 7×7×7 k-mesh, 4 steps): 57 s on 16 vCPUs (AMD EPYC)"}]}}